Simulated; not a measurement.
{"formula": "C18H12N2NiS2", "space_group": "P2_1/c", "property": "relaxed structure and formation energy", "method": {"name": "r²SCAN+rVV10", "program": "dft", "known_error": "On molecular and organic crystals with hydrogen in our tests, none with a Hubbard U, it put 14 formation energies 0.1 eV per atom below their measured enthalpies, and made volumes 5% too small, on average. Its competing phases and elements may have used any of our builds. Put on one zero, their energies agreed within 0.13 meV per atom in nine of ten, but about one magnetic run in fifty ended in another state."}, "notes": ["DFT took every step of the relaxation. No distortion of lower symmetry was looked for, except any that an order of spins or orbitals brings, so the crystal may be unstable against one.", "The hull is built from a list of measured and predicted phases of these elements, in the same method. Most of those were relaxed by a learned potential and then loosely by DFT, which in a few left the potential's cell as it was.", "In our tests the cohesive energies of 22 transition metals missed by 0.4 eV per atom on average, and a compound carries its elements' errors in proportion.", "The formation energy leaves out zero-point energy, which matters with so much hydrogen.", "An organic compound can lie far above the hull and still keep, since its bonds change only over high barriers.", "The groups are judged by their atoms' distances, and leave out bonds to metals.", "A label such as H1 counts that element's sites, in the structure's order.", "Our list of phases has no other structure of this formula, so none was compared.", "Without a U, the gap in r²SCAN+rVV10 of a compound with moments on an open d shell can be several times too narrow.", "r²SCAN+rVV10 can choose the wrong magnetic order, or give one to a crystal that really has none."], "caution": "Some of these results are doubtful; see the notes after them.", "values": {"formation_energy_eV_per_atom": -0.004, "energy_above_hull_meV_per_atom": 180, "cohesive_energy_eV_per_atom": 5.36, "band_gap_eV": 0.91, "gap_is_direct": false, "least_direct_gap_eV": 1.19, "density_g_per_cm3": 1.86, "volume_Å3_per_atom": 9.66, "magnetic_order": "ferromagnetic", "kind_of_order_is_decided_in_this_method": false, "net_moment_μB_per_formula_unit": 2.0, "covalent_groups_of_non_metals_per_formula_unit": {"C9H6NS": 2}, "dimensions_of_bonding": 1, "is_polar": false, "nearest_neighbours_Å": {"H–C": 1.08, "N–C": 1.32, "C–C": 1.37, "C–S": 1.74, "N–Ni": 2.04}, "neighbours": {"N": "2 C at 1.32 and 1.36 Å (119° apart) and 1 Ni at 2.04 Å", "H1, H2, H3, H4, H5 and H6": "1 C at 1.08 to 1.09 Å", "Ni": "2 N at 2.04 Å (180° apart) and 4 S (2 at 2.39 and 2 at 2.55 Å) [NiN₂S₄ octahedron, angles 83 to 97°]", "C1, C3, C6, C8 and C9": "1 H at 1.08 to 1.09 Å and 2 C at 1.37 to 1.41 Å (C–C–C 119 to 121°)", "C2": "1 H at 1.09 Å, 1 N at 1.32 Å and 1 C at 1.40 Å (N–C–C 123°)", "C4": "3 C (2 at 1.41 and 1 at 1.42 Å)", "C5": "1 N at 1.36 Å and 2 C at 1.42 and 1.43 Å", "C7": "2 C at 1.39 and 1.43 Å (118° apart) and 1 S at 1.74 Å", "S": "1 C at 1.74 Å and 2 Ni at 2.39 and 2.55 Å"}, "shortest_distances_of_other_pairs_Å": {"Ni–Ni": 3.62}, "lowest_mixture_of_other_formulas": [{"formula": "C", "share_of_atoms": 0.486}, {"formula": "(NH4)2S", "space_group": "Fm-3m", "share_of_atoms": 0.314, "formation_energy_eV_per_atom": -0.377, "structure_is_from": "OQMD"}, {"formula": "CH4", "space_group": "I-43m", "share_of_atoms": 0.143, "formation_energy_eV_per_atom": -0.258, "structure_is_from": "the Materials Project"}, {"formula": "NiS", "space_group": "P6_3/mmc", "share_of_atoms": 0.057, "formation_energy_eV_per_atom": -0.506}], "energy_above_that_mixture_meV_per_atom": 180}, "structure": {"cell": {"a": 3.617, "b": 14.751, "c": 12.673, "beta": 91.78}, "sites": [["N", "4e", 0.0721, 0.1143, 0.0892], ["H", "4e", 0.0266, 0.1875, 0.7897], ["H", "4e", 0.21, 0.6693, 0.8962], ["H", "4e", 0.1911, 0.6977, 0.5176], ["H", "4e", 0.3321, 0.2131, 0.4254], ["H", "4e", 0.3007, 0.0522, 0.6643], ["H", "4e", 0.3658, 0.5664, 0.029], ["Ni", "2a", 0, 0, 0], ["C", "4e", 0.0433, 0.2425, 0.7332], ["C", "4e", 0.0737, 0.6936, 0.4379], ["C", "4e", 0.0865, 0.7323, 0.869], ["C", "4e", 0.2066, 0.1745, 0.2645], ["C", "4e", 0.2271, 0.1042, 0.1879], ["C", "4e", 0.3522, 0.1594, 0.3675], ["C", "4e", 0.4149, 0.0216, 0.2134], ["C", "4e", 0.4468, 0.51, 0.1842], ["C", "4e", 0.482, 0.5781, 0.1077], ["S", "4e", 0.4815, 0.5579, 0.6141]], "relaxed_in": "r²SCAN+rVV10", "before_relaxation": {"source": "a measured one from the Crystallography Open Database", "space_group": "P2_1/c", "cell": {"a": 3.684, "b": 14.85, "c": 13.031, "beta": 91.35}, "sites": [["N", "4e", 0.0701, 0.1153, 0.0877], ["H", "4e", 0.0338, 0.1939, 0.7737], ["H", "4e", 0.1683, 0.6759, 0.8943], ["H", "4e", 0.1676, 0.7012, 0.5042], ["H", "4e", 0.3321, 0.2052, 0.409], ["H", "4e", 0.3501, 0.0427, 0.6721], ["H", "4e", 0.4141, 0.5692, 0.0495], ["Ni", "2a", 0, 0, 0], ["C", "4e", 0.0495, 0.2413, 0.7273], ["C", "4e", 0.0695, 0.6944, 0.4383], ["C", "4e", 0.0779, 0.731, 0.8716], ["C", "4e", 0.2047, 0.176, 0.2585], ["C", "4e", 0.2229, 0.1053, 0.1848], ["C", "4e", 0.3458, 0.1603, 0.3595], ["C", "4e", 0.4046, 0.0226, 0.2096], ["C", "4e", 0.4635, 0.5111, 0.1904], ["C", "4e", 0.4987, 0.5794, 0.1163], ["S", "4e", 0.4724, 0.5579, 0.6127]]}}, "measured": ["Measured at an unlisted temperature: a = 3.684 Å, b = 14.850 Å, c = 13.031 Å and β = 91.35° (Liu et al., Journal of the American Chemical Society, 2015; COD 4129424). The relaxed volume is 5.2% smaller. In the measured cell, the relaxed fractional coordinates put every atom but H within 0.13 Å of its measured place, and every H within 0.32 Å. A measured place of H is often rough, above all where it was found with X-rays, which hardly see H and put it too near the atom that it is bonded to."], "notes_on_the_results": {"notes": ["Its volume ends 5% smaller than in the measured structure from which it began. The calculation leaves out thermal and zero-point expansion.", "Through its 2 N and 4 S, Ni shares edges with 2 Ni. That count leaves out C.", "The strongest bonds, judged by their lengths, form chains, and the shortest contact between those is H–H at 2.27 Å. Between atoms other than H it is C–C at 3.58 Å.", "Started from a learned potential's guess instead, DFT ends with 64 of the 70 atoms over 0.15 Å from the places that are given, by up to 0.34 Å for S, in a cell that is strained by up to 9%, and with other spins. That is 667 meV higher for all 70 atoms together, or 10 meV per atom.", "The formation energy is relative to N₂ molecules, H₂ molecules, ferromagnetic fcc Ni, graphite and orthorhombic S₈.", "The magnetic order is undecided, since the lowest states are too close to rank with confidence.", "The gap depends on the order: in r²SCAN+rVV10 and on the same k-points, another state, with opposed spins and no net moment, has a gap that is 0.08 eV wider.", "The band gap runs from the top of the valence bands at Γ in the majority spin to the bottom of the conduction bands at Γ in the other. The least direct gap within one spin lies at Γ."]}, "run_times": {"relaxation_and_ground_state": ["The learned potential PET-OMat, first guess at the structure, which DFT may not use (70 atoms): 22 s on 4 vCPUs (Intel Xeon).", "r²SCAN+rVV10 single point, 15 runs: from 9 s (70 atoms, 24 k-points, light settings) to 49 s (70 atoms, 64 k-points, spin-polarised) on 16 vCPUs (AMD EPYC), summing to 5.8 min.", "r²SCAN+rVV10 relaxation, 7 runs (70 atoms): from 20 s (28 k-points, 2 steps) to 75 s (28 k-points, spin-polarised, 9 steps) on 16 vCPUs (AMD EPYC), summing to 5.6 min.", "r²SCAN+rVV10 single point with band energies, 2 runs (70 atoms, 64 k-points, spin-polarised): 45 s (bands at 5 k-points) and 1.7 min (bands at 88 k-points) on 16 vCPUs (AMD EPYC).", "Together these used 3.7 vCPU-hours."]}}